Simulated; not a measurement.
{"formula": "MgCdS2", "space_group": "R3m", "property": "vacancy", "of": {"defect": "Cd vacancy", "charge": 0}, "method": {"name": "r²SCAN supercell, relaxed in a fixed cell", "program": "dft", "known_error": "In 25 pure metals the vacancy's energy was 0.3 eV from the measured one on average and up to 1.1 eV off, and five vacancies other than O's in compounds with a gap were 0.2 to 1.1 eV too low; no alloy or metallic compound was checked, and of magnetic compounds only two oxides, whose O vacancies were 0.3 and 0.9 eV too high."}, "notes": ["It is in a supercell of 64 atoms that repeats every 11.5 Å.", "In the compound the chemical potential of Cd is at most its element's, and wherever it is lower, the vacancy costs less by as much.", "Only the neutral defect was calculated, though in a crystal with a gap a charged one may cost less.", "The remaining notes are on the crystal's structure and ground state.", "The gap in r²SCAN is typically 20 to 30% too narrow, by our tests."], "caution": "Some of these results are doubtful; see the notes after them.", "values": {"formation_energy_with_its_atom_put_in_its_element_eV": 4.53, "element_as": "hcp Cd (space group P6_3/mmc)", "change_of_net_moment_muB": 0.0}, "structure": {"cell": {"a": 4.082, "c": 19.971}, "sites": [["Mg", "3a", 0, 0, 0], ["Cd", "3a", 0, 0, 0.4981], ["S", "3a", 0, 0, 0.3707], ["S", "3a", 0, 0, 0.8775]], "relaxed_in": "r²SCAN", "starting_structure": "a calculated one from the Alexandria database"}, "ground_state": {"method": "r²SCAN", "program": "dft", "energy_above_hull_meV_per_atom": 20, "magnetic_order": "none"}, "notes_on_the_results": {"notes": ["With no atom moved, it would take 5.09 eV in a run without spin, and perhaps far less with spin.", "Relaxing moves the nearest atoms: 4 S by between 0.64 Å inwards and 0.01 Å outwards. The only distance that shortens by 0.4 Å or more, to under 3.6 Å, is S–S, from 4.08 to 2.12 Å.", "The crystal's gap in r²SCAN is 2.42 eV, and the vacancy leaves 2.0 electrons in it, about 0.3 eV above the valence band. Further filled levels lie up to about 0.3 eV above the valence band.", "A learned potential (PET-OMat) gave DFT its first guess, and found no other low minimum by pushing the atoms around this vacancy. Two further starting structures for DFT had a new bond between two of the vacancy's anions. One of those gave the lowest form. Also relaxed: the same site from a starting structure with bonded anions, 0.22 eV higher (its largest move is S's 1.38 Å, its shortest new contact is S–S at 2.13 Å and its highest filled level lies about 0.4 eV above the valence band); the same site from its first guess, 0.25 eV higher (its largest move is S's 0.13 Å)."]}, "run_times": {"this_property": ["The learned potential PET-OMat, relaxations of a supercell with a vacancy (63 atoms, 1 defect position): 56 s on 16 vCPUs (AMD EPYC).", "r²SCAN relaxation in a fixed cell, 5 runs (4 k-points): from 17 s (63 atoms, 5 steps) to 41 s (63 atoms, 11 steps) on 16 vCPUs, summing to 2.2 min.", "r²SCAN single point, 10 runs (63 atoms): from 20 s to 63 s (both of those: 4 k-points, spin-polarised) on 16 vCPUs, summing to 5.4 min.", "r²SCAN single point, 3 runs: from 5 s (4 atoms, 64 k-points) to 33 s (63 atoms, 4 k-points) on 4 vCPUs (AMD EPYC), summing to 45 s.", "Together these used 2.3 vCPU-hours.", "Its runs, timed or not, include those on the perfect crystal, but not any shared ones behind its element's energy."]}}